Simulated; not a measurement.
{"formula": "Ag2W2O7", "space_group": "P-1", "property": "electric field gradients and quadrupole couplings", "method": {"name": "r²SCAN", "program": "dft", "known_error": "In our tests on 74 crystals, 83 quadrupole couplings of various elements lay typically 10% from the measured ones, and within 25% four times in five, though small ones can be far off."}, "notes": ["The gradients are for atoms at rest. Vzz is the tensor's principal value of largest size. A coupling is the size of eQVzz/h, for the isotope's tabulated quadrupole moment Q (Stone, IAEA, INDC(NDS)-0833, 2021). A site's number counts its element's sites in the structure's order.", "Spin–orbit coupling is left out, which can move the gradients at and beside W. In our tests it moved some heavy elements' by next to nothing, and Bi's in Bi₂Se₃ by over half.", "We haven't compared a gradient at W1 and W2 with measurement, so the known error doesn't cover it.", "The remaining notes are on the crystal's structure and ground state.", "r²SCAN puts Cu's and Ag's filled d levels too high, so such a compound's gap is typically 0.8 to 1.5 eV too narrow, and can close."], "caution": "Some of these results are doubtful; see the notes after them.", "values": {"sites": {"Ag1": {"Vzz_1e21_V_per_m2": -10.0, "asymmetry": 0.62}, "Ag2": {"Vzz_1e21_V_per_m2": 8.31, "asymmetry": 0.94}, "W1": {"Vzz_1e21_V_per_m2": 20.7, "asymmetry": 0.35}, "W2": {"Vzz_1e21_V_per_m2": 14.0, "asymmetry": 0.09}, "O1": {"Vzz_1e21_V_per_m2": -5.22, "asymmetry": 0.31, "Vzz_axis": "at 87° to its shortest bond (to W)", "isotope": "17O", "quadrupole_coupling_size_MHz": 3.23, "highest_NQR_line_MHz": 0.952}, "O2": {"Vzz_1e21_V_per_m2": -2.58, "asymmetry": 0.61, "Vzz_axis": "at 86° to its shortest bond (to W)", "isotope": "17O", "quadrupole_coupling_size_MHz": 1.59, "highest_NQR_line_MHz": 0.45}, "O3": {"Vzz_1e21_V_per_m2": 1.45, "asymmetry": 0.83, "Vzz_axis": "at 89° to its shortest bond (to W)", "isotope": "17O", "quadrupole_coupling_size_MHz": 0.896, "highest_NQR_line_MHz": 0.244}, "O4": {"Vzz_1e21_V_per_m2": -1.93, "asymmetry": 0.36, "Vzz_axis": "at 22° to its shortest bond (to W)", "isotope": "17O", "quadrupole_coupling_size_MHz": 1.19, "highest_NQR_line_MHz": 0.349}, "O5": {"Vzz_1e21_V_per_m2": -1.74, "asymmetry": 0.79, "Vzz_axis": "at 72° to its shortest bond (to W)", "isotope": "17O", "quadrupole_coupling_size_MHz": 1.08, "highest_NQR_line_MHz": 0.295}, "O6": {"Vzz_1e21_V_per_m2": 4.46, "asymmetry": 0.88, "Vzz_axis": "at 73° to its shortest bond (to W)", "isotope": "17O", "quadrupole_coupling_size_MHz": 2.76, "highest_NQR_line_MHz": 0.746}, "O7": {"Vzz_1e21_V_per_m2": 6.04, "asymmetry": 0.28, "Vzz_axis": "at 15° to its shortest bond (to W)", "isotope": "17O", "quadrupole_coupling_size_MHz": 3.74, "highest_NQR_line_MHz": 1.1}}}, "structure": {"cell": {"a": 6.014, "b": 7.084, "c": 7.605, "alpha": 72.56, "beta": 85.53, "gamma": 76.52}, "sites": [["Ag", "2i", 0.2215, 0.2131, 0.2452], ["Ag", "2i", 0.2236, 0.835, 0.539], ["W", "2i", 0.2253, 0.7906, 0.046], ["W", "2i", 0.2322, 0.2465, 0.7239], ["O", "2i", 0.0733, 0.7865, 0.2953], ["O", "2i", 0.1075, 0.1426, 0.0018], ["O", "2i", 0.1655, 0.5053, 0.6983], ["O", "2i", 0.277, 0.5361, 0.0684], ["O", "2i", 0.2986, 0.9017, 0.8046], ["O", "2i", 0.3424, 0.2271, 0.5052], ["O", "2i", 0.482, 0.8159, 0.1535]], "relaxed_in": "r²SCAN", "starting_structure": "a calculated one from the Alexandria database"}, "ground_state": {"method": "r²SCAN", "program": "dft", "energy_above_hull_meV_per_atom": 0, "magnetic_order": "none"}, "notes_on_the_results": {"notes": ["By Löwdin's projections, O1's p orbital along the axis of Vzz holds 1.74 electrons, and the two across it 1.62 each on average; O6's p orbital along the axis of Vzz holds 1.57 electrons, and the two across it 1.65 each on average; O7's p orbital along the axis of Vzz holds 1.54 electrons, and the two across it 1.70 each on average. These counts move charge from anions to cations, so they compare only between sites with like neighbours, and to about 0.03 electron. In our tests an imbalance of under 0.2 electron followed the gradient poorly.", "Where the asymmetry is near 1, Vzz's sign and axis say little."]}, "run_times": {"this_property": ["r²SCAN single point with electric field gradients (22 atoms, 140 k-points): 18 s on 16 vCPUs (AMD EPYC).", "r²SCAN single point (22 atoms, 140 k-points): 26 s on 16 vCPUs (AMD EPYC).", "Together these used 12 vCPU-minutes."]}}